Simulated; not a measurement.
{"formula": "Y2NiIr3Si4", "space_group": "P-4m2", "property": "electric field gradients and quadrupole couplings", "method": {"name": "r²SCAN", "program": "our DFT code", "known_error": "These runs use our DFT code's usual PAW data, as the ground state did."}, "notes": ["The gradients are for atoms at rest. Vzz is the tensor's principal value of largest size. A coupling is the size of eQVzz/h, for the isotope's tabulated quadrupole moment Q (Stone, IAEA, INDC(NDS)-0833, 2021). A site's number counts its element's sites in the structure's order.", "Spin–orbit coupling is left out, which can move the gradients at and beside Ir. In our tests it moved some heavy elements' by next to nothing, and Bi's in Bi₂Se₃ by over half.", "The gradients are those of the magnetic state, whose order, uneven filling of the orbitals or slight distortion can give a site a gradient or an asymmetry that the structure's symmetry forbids. Where it makes a site's atoms differ, the largest is given. An NQR line leaves out the hyperfine field of that order, which would split it."], "caution": "Some of these results are doubtful; see the notes after them.", "values": {"sites": {"Y": {"Vzz_1e21_V_per_m2": 4.87, "asymmetry": 0.28}, "Ni": {"Vzz_1e21_V_per_m2": -2.83, "asymmetry": 0.0, "isotope": "61Ni", "quadrupole_coupling_size_MHz": 11.1, "highest_NQR_line_MHz": 5.54}, "Ir1": {"Vzz_1e21_V_per_m2": -4.19, "asymmetry": 0.0, "Vzz_axis": "along c", "isotope": "191Ir", "quadrupole_coupling_size_MHz": 82.7, "highest_NQR_line_MHz": 41.4}, "Ir2": {"Vzz_1e21_V_per_m2": 2.48, "asymmetry": 0.78, "Vzz_axis": "at right angles to c", "isotope": "191Ir", "quadrupole_coupling_size_MHz": 48.9, "highest_NQR_line_MHz": 26.8}, "Si1": {"Vzz_1e21_V_per_m2": -1.88, "asymmetry": 0.0}, "Si2": {"Vzz_1e21_V_per_m2": -1.79, "asymmetry": 0.0}, "Si3": {"Vzz_1e21_V_per_m2": 2.01, "asymmetry": 0.54}}}, "structure": {"cell": {"a": 4.061, "c": 9.877}, "sites": [["Y", "2g", 0, 0.5, 0.2513], ["Ni", "1a", 0, 0, 0], ["Ir", "1b", 0.5, 0.5, 0], ["Ir", "2g", 0, 0.5, 0.6309], ["Si", "1c", 0.5, 0.5, 0.5], ["Si", "1d", 0, 0, 0.5], ["Si", "2g", 0, 0.5, 0.8713]], "relaxed_in": "r²SCAN", "starting_structure": "a calculated one from the Alexandria database"}, "ground_state": {"method": "r²SCAN", "program": "our DFT code", "energy_above_hull_meV_per_atom": 62, "magnetic_order": "ferromagnetic", "kind_of_order_is_decided_in_this_method": false}, "notes_on_the_results": {"notes": ["By Löwdin's projections in our DFT code, Ir1's d orbitals hold 8.13 electrons, and dxy + dx²−y² − (dxz + dyz)/2 − dz² is −0.15, with z along the axis of Vzz; Ir2's d orbitals hold 8.16 electrons, and dxy + dx²−y² − (dxz + dyz)/2 − dz² is 0.00, with z along the axis of Vzz. These counts move charge from anions to cations, so they compare only between sites with like neighbours, and to about 0.03 electron. A positive imbalance makes Vzz more positive, but uneven p orbitals, which aren't counted, often outweigh it.", "The gradient at Ir1 and Ir2 is less sure than the known error says.", "The gradient at Ni is less sure than the known error says. In our repeats of gradients over 0.3 × 10²¹ V/m² that passed our other checks, our DFT code's and VASP's sizes differed by over a quarter at 17 of 48 sites of Ni, against 4% of the sites of most other elements.", "At Y, Ni, Si1, Si2 and Si3, a coarser mesh of k-points may change the gradient by up to a quarter, or by 0.04 × 10²¹ V/m² where it is small.", "The remaining notes are on the crystal's structure and ground state.", "The magnetic order is undecided, since the lowest states are too close to rank with confidence. DFT often gives a metal weak moments that the real one lacks, so this one's may not be real."]}, "run_times": {"this_property": ["Our DFT code, r²SCAN single point with electric field gradients (10 atoms, 2,352 k-points, spin-polarised): 2.4 min on 16 vCPUs (Intel Xeon).", "Our DFT code, r²SCAN single point with electric field gradients on a coarser k-mesh as a check (10 atoms, 1,152 k-points, spin-polarised): 2.3 min on 4 vCPUs (Intel Xeon).", "Our DFT code, r²SCAN single point (10 atoms, 576 k-points, spin-polarised): 42 s on 16 vCPUs (AMD EPYC).", "Together these used 58 vCPU-minutes."]}}